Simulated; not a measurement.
{"formula": "Ba2NCl", "space_group": "R-3m", "property": "band gap", "method": {"name": "HSE06, without phonons or spin–orbit coupling, but for the values that name the coupling", "program": "dft", "known_error": "In our tests on 150 semiconductors to which it gave 1 to 4 eV, HSE06 missed the measured gap by 0.3 eV on average, and was up to about 1 eV too narrow in ionic ones."}, "notes": ["Coordinates of k are in the reciprocal axes of the conventional cell."], "structure": {"cell": {"a": 4.075, "c": 22.747}, "sites": [["Ba", "6c", 0, 0, 0.2686], ["N", "3a", 0, 0, 0], ["Cl", "3b", 0, 0, 0.5]], "relaxed_in": "r²SCAN+rVV10", "starting_structure": "a calculated one from the Materials Project"}, "values": {"band_gap_eV": 1.89, "gap_type": "direct", "valence_top_at": "zone-boundary point k = (0, 0.5, 1)", "conduction_bottom_at": "zone-boundary point k = (0, 0.5, 1)", "least_direct_gap_eV": 1.89, "band_gap_with_spin_orbit_eV": 1.88}, "ground_state": {"method": "r²SCAN+rVV10", "program": "dft", "energy_above_hull_meV_per_atom": 0, "band_gap_eV": 1.17, "magnetic_order": "none"}, "notes_on_the_results": {"notes": ["The gap with spin–orbit coupling is HSE06's, less the 0.01 eV that the coupling takes from the gap in r²SCAN on this structure."]}, "run_times": {"this_property": ["HSE06 single point with band energies (4 atoms, 196 k-points, bands at 2 k-points): 12 s on 16 vCPUs (AMD EPYC).", "r²SCAN single point, 2 runs (4 atoms): 4 s (100 k-points) and 5 s (392 k-points) on 4 vCPUs (AMD EPYC).", "r²SCAN single point with band energies, 2 runs (4 atoms, 100 k-points): 3 s (bands at 68 k-points) and 4 s (bands at 5 k-points) on 4 vCPUs (AMD EPYC).", "r²SCAN+SOC single point with band energies (4 atoms, 100 k-points, with a search for the band edges over many further k-points): 7 s on 16 vCPUs (AMD EPYC).", "Together these used 6.1 vCPU-minutes.", "Of these, the runs added for a study of the band edges with spin–orbit coupling (methods run: r²SCAN, r²SCAN+SOC) used 2.9 vCPU-minutes.", "A calculation may also rest on runs that weren't added for it."]}}